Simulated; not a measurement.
{"title": "The residual resistivity of TiSi (FeB type) with Si on sites of Ti, 6.2 for each 100 of all its sites, which is 12% of its Ti sites", "composition, at.%": {"Ti": 43.8, "Si": 56.2}, "the perfect crystal": "TiSi (FeB type), Pnma (62)", "series": ["The residual resistivity of TiSi (FeB type) with Si on sites of Ti", "The residual resistivity of TiSi (FeB type) with defects, about 6 for each 100 of all the crystal's sites", "The residual resistivity of silicides with Si on sites of the other element, about 6 for each 100 of all the crystal's sites"], "method": "The Kubo–Greenwood formula, summed by our own script on the levels and velocities of plane-wave PAW DFT in VASP 6.6.1, in r²SCAN, PBEsol and LDA, all on structures that PBEsol relaxed at 400 eV on 2×2×2 k-points. Each method has one self-consistent run on each cell, on 8 other inequivalent k-points, at 400 eV, with a Gaussian smearing of 0.1 eV and the PBE PAW datasets Si and Ti_pv. The runs have no spin, and no moments were tried. A periodic cell conducts perfectly by itself, so each one's conductivity, as a mean over directions, was summed with an added scattering rate η of 0.1 to 0.5 eV (a Lorentzian's half width), and fitted to 1/(ρ + aη) + cη. The result is the cells' mean ρ, and the extrapolation is our own. The atoms are at rest, so it leaves out phonons, as well as grain boundaries, surfaces, spin–orbit coupling and localisation beyond the cell.", "structures found by": "Three supercells of different shapes each had 96 Ti and 96 Si sites. In each, 12 random Ti atoms were replaced by Si. Each cell was shaken and relaxed on the learned potential PET-MAD, and PBEsol then relaxed its atoms and its cell. The disorder is frozen in, and wasn't annealed. We didn't calculate whether the crystal would hold so much, or would hold it in this form, so a real film may instead have other defects, clusters or a second phase.", "our tests": "We compared about 680 of our results with about 3 defects for each 100 sites, in PBEsol, with the dilute limit by another method and program, which they needn't match exactly. In hosts with ample carriers, about 530 defects with no spin gave a median of 0.99 times that limit, with four fifths between 0.78 and 1.22 times, and all between 0.3 and 2.5. Another 70 weak scatterers, whose limit is under 5 µΩ·cm, gave 0.8 to 2.3 times, and 34 that were run with spin 0.2 to 1.9. In semimetals and other hosts with few carriers, 46 gave 0.1 to 3.3 times. That leaves out the cases that we call unresolved and ten whose guests lay in another place, and no larger amount was compared. The functionals share these errors, so their spread is no bound on them.", "lab check": "This method narrowly passed its lab check on crystals. r²SCAN (or PBEsol, for three with moments) was off by a factor of 1.32 on average, where our limit for passing is 1.35, against the measured residual resistivities of 21 crystals with 2 to 26% of vacancies or solutes. It gave 0.6 to 1.3 times the measured value, but 3.5 times for one nitride whose perfect crystal is unstable. It put in the right order all ten pairs that differ only in amount, and whose measured values differ by over 20%. None had interstitials or exchanged atoms, and none was of NiAl, TiN, Ru, Mo, Rh or Ir.", "doubts": ["The perfect crystal should give zero, but gives 36 µΩ·cm in r²SCAN, 36 µΩ·cm in PBEsol and 36 µΩ·cm in LDA, as the fit can take low transitions between a crystal's own bands for scattering. This value may be too high by about as much.", "Some of these results are doubtful; see the notes after them."], "results": {"r²SCAN": {"the residual resistivity, in µΩ·cm": 161, "the same from each cell alone, µΩ·cm": [154, 163, 165], "the same from η of 0.2 to 0.6 eV, µΩ·cm": 166, "the same for the perfect crystal, which should give zero, µΩ·cm": 35.7, "states at the Fermi level, per eV and atom": 0.42, "the perfect crystal's states there": 0.24}, "PBEsol": {"the residual resistivity, in µΩ·cm": 160, "the same from each cell alone, µΩ·cm": [156, 161, 162], "the same from η of 0.2 to 0.6 eV, µΩ·cm": 165, "the same for the perfect crystal, which should give zero, µΩ·cm": 35.9, "states at the Fermi level, per eV and atom": 0.46, "the perfect crystal's states there": 0.27}, "LDA": {"the residual resistivity, in µΩ·cm": 160, "the same from each cell alone, µΩ·cm": [157, 162, 163], "the same from η of 0.2 to 0.6 eV, µΩ·cm": 165, "the same for the perfect crystal, which should give zero, µΩ·cm": 36.3, "states at the Fermi level, per eV and atom": 0.46, "the perfect crystal's states there": 0.28}}, "the methods' range, as % of their mean": 1, "the resistivity over the number of defects for each 100 of all the sites, µΩ·cm": {"r²SCAN": 26, "PBEsol": 26, "LDA": 26}, "each element's rough share of the states at the Fermi level within the atoms' spheres, in r²SCAN, %": {"Ti": 88, "Si": 12}, "the relaxed cells, in PBEsol": {"density, g/cm³": 4.16, "the perfect crystal's density, g/cm³": 4.34, "swelling over the perfect crystal with as many sites, % by volume (unsure by 0.5 points or more)": 0.9, "the largest principal strain of any cell against the perfect crystal, at equal volumes, % (unsure by up to 2 points)": 1.1, "rms move of the atoms from their sites, Å": 0.29, "shortest and typical distance from an atom of the first element to the nearest of the second, Å": {"Ti–Ti": [3.03, 3.15], "Ti–Si": [2.46, 2.54], "Si–Si": [2.26, 2.38]}}, "the first cell": {"vectors, Å": [[-12.983, -0.051, 0.001], [-0.056, -14.457, 0.041], [-0.001, -0.042, 15.013]], "atoms, Å": [["Si", -2.81, -10.13, 4.25], ["Si", -3.53, -8.15, 0.74], ["Si", -0.14, -8.07, 1.84], ["Si", -6.2, -9.95, 3.25], ["Si", -4.14, -7.86, 7.6], ["Si", -3.15, -9.99, 9.34], ["Si", -3.46, -8.19, 5.44], ["Si", -0.36, -8.42, 7.06], ["Si", -6.19, -9.96, 8.27], ["Si", -2.59, -10.91, 11.64], ["Si", -2.93, -10.0, 14.31], ["Si", -3.56, -8.08, 10.72], ["Si", -1.71, -8.82, 12.15], ["Si", -6.27, -9.96, 13.27], ["Si", -0.93, -3.98, 4.45], ["Si", -2.85, -6.26, 4.22], ["Si", -3.5, -4.53, 0.77], ["Si", -0.09, -4.59, 1.65], ["Si", -6.21, -6.36, 3.23], ["Si", -0.97, -4.06, 9.73], ["Si", -2.38, -5.98, 9.27], ["Si", -3.54, -4.59, 5.76], ["Si", -0.14, -4.7, 6.64], ["Si", -6.99, -5.87, 8.79], ["Si", -5.42, -7.45, 9.48], ["Si", -2.98, -6.37, 14.3], ["Si", -3.89, -4.81, 10.72], ["Si", -0.28, -4.54, 11.92], ["Si", -6.15, -6.43, 13.3], ["Si", -3.0, -2.76, 4.27], ["Si", -3.48, -0.94, 0.76], ["Si", -0.25, -0.86, 1.78], ["Si", -6.18, -2.74, 3.23], ["Si", -3.06, -2.83, 9.3], ["Si", -3.49, -0.9, 5.73], ["Si", -0.27, -0.87, 6.79], ["Si", -6.07, -2.76, 8.17], ["Si", -2.91, -2.77, 14.3], ["Si", -3.59, -0.89, 10.71], ["Si", -0.33, -0.96, 11.79], ["Si", -6.2, -2.81, 13.32], ["Si", -0.88, -11.77, 5.0], ["Si", -2.89, -13.53, 4.33], ["Si", -3.54, -11.75, 0.8], ["Si", -0.32, -11.76, 1.81], ["Si", -6.24, -13.59, 3.25], ["Si", -2.96, -13.56, 9.29], ["Si", -3.65, -11.79, 5.8], ["Si", -0.16, -11.59, 7.2], ["Si", -6.34, -13.59, 8.1], ["Si", -6.25, -13.76, 10.4], ["Si", -3.0, -13.61, 14.33], ["Si", -4.44, -12.46, 10.81], ["Si", -0.18, -11.74, 11.77], ["Si", -6.24, -13.63, 13.32], ["Si", -9.46, -9.9, 4.24], ["Si", -10.15, -8.11, 0.81], ["Si", -6.79, -8.16, 1.79], ["Si", -12.78, -10.05, 3.32], ["Si", -9.76, -10.02, 9.25], ["Si", -10.03, -8.13, 5.78], ["Si", -6.77, -8.11, 6.86], ["Si", -12.33, -10.09, 8.84], ["Si", -12.4, -8.71, 11.17], ["Si", -9.47, -10.0, 14.33], ["Si", -10.04, -8.14, 10.78], ["Si", -6.8, -8.15, 11.79], ["Si", -12.7, -9.97, 13.3], ["Si", -12.14, -6.37, 0.15], ["Si", -9.41, -6.34, 4.26], ["Si", -10.09, -4.58, 0.73], ["Si", -6.77, -4.54, 1.79], ["Si", -12.86, -6.18, 3.39], ["Si", -7.44, -3.85, 9.79], ["Si", -12.19, -6.95, 5.72], ["Si", -9.42, -6.33, 9.29], ["Si", -10.08, -4.59, 5.71], ["Si", -6.72, -4.63, 6.74], ["Si", -12.98, -6.32, 8.4], ["Si", -9.44, -6.39, 14.31], ["Si", -10.04, -4.59, 10.79], ["Si", -6.64, -4.66, 11.88], ["Si", -12.86, -6.63, 12.95], ["Si", -9.43, -2.75, 4.29], ["Si", -9.98, -0.92, 0.72], ["Si", -6.75, -0.94, 1.77], ["Si", -12.53, -2.7, 3.14], ["Si", -9.54, -2.85, 9.23], ["Si", -10.01, -0.94, 5.74], ["Si", -6.79, -0.99, 6.73], ["Si", -12.71, -2.82, 8.14], ["Si", -9.44, -2.81, 14.31], ["Si", -9.98, -1.03, 10.75], ["Si", -6.77, -1.02, 11.86], ["Si", -12.69, -2.77, 13.28], ["Si", -9.45, -13.62, 4.27], ["Si", -10.01, -11.79, 0.75], ["Si", -6.79, -11.76, 1.79], ["Si", -12.81, -13.55, 3.36], ["Si", -10.48, -11.87, 7.77], ["Si", -9.62, -13.63, 9.31], ["Si", -9.94, -11.75, 5.55], ["Si", -6.82, -11.73, 6.76], ["Si", -12.68, -13.63, 8.37], ["Si", -9.47, -13.64, 14.3], ["Si", -10.2, -11.8, 10.8], ["Si", -6.81, -11.79, 11.82], ["Si", -12.75, -13.65, 13.26], ["Ti", -2.07, -9.89, 1.85], ["Ti", -4.38, -8.15, 3.12], ["Ti", -1.14, -8.14, 4.39], ["Ti", -5.35, -9.95, 0.66], ["Ti", -2.29, -9.96, 6.9], ["Ti", -1.19, -8.24, 9.5], ["Ti", -5.37, -9.91, 5.68], ["Ti", -4.37, -8.23, 13.19], ["Ti", -1.14, -8.14, 14.5], ["Ti", -5.39, -9.97, 10.72], ["Ti", -2.07, -6.35, 1.82], ["Ti", -4.42, -4.57, 3.13], ["Ti", -5.33, -6.35, 0.68], ["Ti", -2.12, -6.43, 6.79], ["Ti", -4.43, -4.77, 8.13], ["Ti", -5.33, -6.4, 5.58], ["Ti", -2.14, -6.3, 11.88], ["Ti", -4.37, -4.55, 13.21], ["Ti", -1.11, -4.61, 14.36], ["Ti", -2.0, -2.76, 1.91], ["Ti", -4.37, -0.91, 3.16], ["Ti", -1.11, -1.0, 4.36], ["Ti", -5.31, -2.74, 0.67], ["Ti", -2.07, -2.76, 6.83], ["Ti", -4.37, -0.89, 8.12], ["Ti", -1.16, -0.98, 9.36], ["Ti", -5.31, -2.76, 5.62], ["Ti", -2.14, -2.78, 11.83], ["Ti", -4.38, -1.0, 13.19], ["Ti", -1.12, -0.94, 14.39], ["Ti", -5.32, -2.74, 10.69], ["Ti", -2.13, -13.58, 1.89], ["Ti", -4.45, -11.79, 3.18], ["Ti", -5.37, -13.58, 0.7], ["Ti", -2.08, -13.49, 6.89], ["Ti", -4.5, -11.82, 8.2], ["Ti", -1.23, -11.76, 9.46], ["Ti", -5.42, -13.6, 5.64], ["Ti", -2.14, -13.57, 11.9], ["Ti", -4.44, -11.77, 13.25], ["Ti", -1.15, -11.82, 14.41], ["Ti", -8.6, -9.96, 1.87], ["Ti", -10.97, -8.12, 3.29], ["Ti", -7.62, -8.15, 4.4], ["Ti", -11.85, -10.05, 0.69], ["Ti", -8.64, -9.97, 6.89], ["Ti", -10.98, -8.03, 8.17], ["Ti", -7.81, -8.32, 9.38], ["Ti", -11.82, -10.02, 5.72], ["Ti", -8.65, -10.02, 11.89], ["Ti", -10.88, -8.18, 13.22], ["Ti", -7.67, -8.18, 14.42], ["Ti", -8.57, -6.34, 1.87], ["Ti", -10.81, -4.56, 3.13], ["Ti", -7.59, -4.55, 4.36], ["Ti", -8.58, -6.36, 6.84], ["Ti", -10.94, -4.68, 8.13], ["Ti", -8.61, -6.36, 11.93], ["Ti", -10.93, -4.65, 13.2], ["Ti", -7.61, -4.61, 14.41], ["Ti", -11.86, -6.3, 10.66], ["Ti", -8.58, -2.74, 1.86], ["Ti", -10.84, -0.9, 3.13], ["Ti", -7.61, -0.95, 4.34], ["Ti", -11.8, -2.67, 0.63], ["Ti", -8.56, -2.8, 6.85], ["Ti", -10.9, -1.04, 8.15], ["Ti", -7.68, -1.03, 9.32], ["Ti", -11.83, -2.72, 5.62], ["Ti", -8.57, -2.82, 11.91], ["Ti", -10.86, -1.0, 13.15], ["Ti", -7.62, -0.97, 14.39], ["Ti", -11.86, -2.8, 10.64], ["Ti", -8.6, -13.58, 1.88], ["Ti", -10.87, -11.78, 3.14], ["Ti", -7.65, -11.76, 4.34], ["Ti", -11.86, -13.58, 0.67], ["Ti", -8.66, -13.58, 6.88], ["Ti", -7.76, -11.77, 9.34], ["Ti", -11.85, -13.51, 5.78], ["Ti", -8.63, -13.62, 11.87], ["Ti", -10.9, -11.85, 13.24], ["Ti", -7.65, -11.82, 14.4], ["Ti", -11.88, -13.75, 10.76]]}, "notes_on_the_results": {"doubts": ["The perfect crystal has few or slow carriers, which so few k-points sample poorly, so with few or weak defects the value may be off severalfold.", "In the relaxation up to 17 of a cell's atoms on sites moved by over 0.6 Å, so many of its defects may have changed their form, and the name says only how they began."]}, "run_times": ["relaxations with the learned potential PET-MAD, and not DFT, 4 runs (192 atoms): 41 to 122 s each on 4 vCPUs (AMD EPYC).", "PBEsol relaxation, in VASP, 5 runs (192 atoms): 1,284 to 4,540 s each on 32 vCPUs (AMD EPYC, Intel Xeon).", "r²SCAN single point with optical matrix elements, in VASP, 6 runs (192 atoms): 2,171 to 3,235 s each on 32 vCPUs (AMD EPYC).", "PBEsol single point with optical matrix elements, in VASP, 6 runs (192 atoms): 1,446 to 2,180 s each on 32 vCPUs (AMD EPYC, Intel Xeon).", "LDA single point with optical matrix elements, in VASP, 6 runs (192 atoms): 1,582 to 2,353 s each on 32 vCPUs (AMD EPYC, Intel Xeon)."]}